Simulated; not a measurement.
{"formula": "Ca5Ag4Zn", "space_group": "P4/mmm", "property": "surface energy and work function", "of": {"face": "(1 0 0)", "terminations": ["3 Ag (out of Ag4Zn), with 5 Ca at 1.85 Å beneath it as cut", "AgZn (out of Ag4Zn), with 5 Ca at 1.84 Å beneath it as cut"]}, "method": {"name": "r²SCAN on a slab", "program": "dft", "known_error": "In our r²SCAN tests, work functions were 0.2 eV too low on average and up to 0.7 (37 faces of 16 crystals), and five elements' mean surface energies within 21% of measurement; compounds' are untested."}, "notes": ["The surface stress is rough: in our test on one face of a metal, it went from 0.8 to 1.9 N/m with the mesh and the thickness.", "The cut shares one plane's atoms unevenly between the two sides, and a face that ends in a whole plane can have very different values.", "The slab's two sides differ, so its energy and stress are their means, and any pair of numbers is in the order of the terminations.", "The slab is bare and stoichiometric. A learned potential (PET-OMat) chose its cut and starting positions, from which r²SCAN relaxed it, with its middle held. A reconstruction may have been missed, and no other thickness was tried."], "values": {"mean_surface_energy_J_per_m2": 0.85, "work_function_eV": [3.62, 3.55], "mean_tensile_surface_stress_averaged_over_directions_N_per_m": -0.1, "outer_atoms_move_out_from_slab_middle_A": [{"Ag": -0.24}, {"Ag": -0.21, "Zn": -0.21}]}, "structure": {"cell": {"a": 3.689, "c": 18.287}, "sites": [["Ca", "1a", 0, 0, 0], ["Ca", "2g", 0, 0, 0.2004], ["Ca", "2g", 0, 0, 0.4017], ["Ag", "2h", 0.5, 0.5, 0.1002], ["Ag", "2h", 0.5, 0.5, 0.3013], ["Zn", "1d", 0.5, 0.5, 0.5]], "relaxed_in": "r²SCAN", "starting_structure": "a calculated one from the Alexandria database", "slab": {"atoms": 30, "thickness_A": 11.1, "surface_cell": {"a": 3.69, "b": 18.29, "gamma": 90.0}}}, "ground_state": {"method": "r²SCAN", "program": "dft", "energy_above_hull_meV_per_atom": 35, "magnetic_order": "none"}, "notes_on_the_results": {"notes": ["The cut breaks 23.7 Ca–Ag (3.19 Å), 8.9 Ag–Ag (3.66 to 3.69 Å), 7.4 Ca–Ca (3.69 Å) and 5.9 Ca–Zn (3.17 Å) bonds per nm², for the two new faces together.", "Another cut of this face gives 0.84 J/m², as the mean of its two sides."]}, "run_times": {"this_property": ["The learned potential PET-OMat, first guess at the structure, which DFT may not use (10 atoms): 11 s on 4 vCPUs (AMD EPYC).", "The learned potential PET-OMat, screening and relaxations of candidate slabs, 4 runs (at most 112 atoms): from 23 s (1 face) to 4.8 min (15 faces) on 16 vCPUs, summing to 6.4 min.", "r²SCAN relaxation in a fixed cell, 5 runs (cell with vacuum): from 9 s (10 atoms, 100 k-points, 4 steps) to 56 s (30 atoms, 20 k-points, 4 steps) on 16 vCPUs, summing to 2.9 min.", "r²SCAN single point, 6 runs: from 11 s (10 atoms, 900 k-points) to 2.8 min (30 atoms, 45 k-points, cell with vacuum) on 16 vCPUs, summing to 5.4 min.", "r²SCAN single point, 2 runs (10 atoms, 225 k-points, cell with vacuum): 42 to 45 s each on 4 vCPUs (AMD EPYC).", "Together these used 4.0 vCPU-hours.", "These runs were for 5 cuts of its faces together."]}}